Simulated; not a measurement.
{"formula": "Na4CuMo3O12", "space_group": "P-1", "property": "effective masses", "method": {"name": "r²SCAN without spin–orbit coupling or phonons, as the bare bands' conductivity masses, averaged over each edge's carriers at 300 K", "program": "The DFT code and BoltzTraP2 26.3.1"}, "notes": ["A carrier's mass is the harmonic mean over directions.", "The distance to the next band is the least at one k-point, among the states within 0.1 eV of the edge.", "The moments are held in their order, which a real crystal may have lost at 300 K. Another order, even of nearly the same energy, can halve or double a heavy mass.", "Values are capped at 50 mₑ. A heavier mass is only rough, and the interpolation's noise can make it far too light.", "Coordinates of k are in the reciprocal axes of the conventional cell.", "The remaining notes are on the crystal's structure and ground state.", "r²SCAN can choose the wrong magnetic order, or give one to a crystal that really has none."], "caution": "Some of these results are doubtful; see the notes after them.", "structure": {"cell": {"a": 9.322, "b": 10.22, "c": 12.945, "alpha": 105.35, "beta": 93.04, "gamma": 106.39}, "sites": [["Na", "1a", 0, 0, 0], ["Na", "1g", 0, 0.5, 0.5], ["Na", "2i", -0.0029, 0.2465, 0.2576], ["Na", "2i", 0.124, 0.9112, 0.4672], ["Na", "2i", 0.2222, 0.0089, 0.2367], ["Na", "2i", 0.2277, 0.5163, 0.7387], ["Na", "2i", 0.4406, 0.9988, 0.8753], ["Na", "2i", 0.4788, 0.6391, 0.1057], ["Na", "2i", 0.5167, 0.1131, 0.6409], ["Cu", "2i", 0.1412, 0.4241, 0.9638], ["Cu", "2i", 0.4655, 0.5148, 0.3745], ["Mo", "2i", 0.1665, 0.1428, 0.7558], ["Mo", "2i", 0.1677, 0.6242, 0.2428], ["Mo", "2i", 0.1919, 0.7515, 0.9852], ["Mo", "2i", 0.2306, 0.2859, 0.476], ["Mo", "2i", 0.3813, 0.2785, 0.1183], ["Mo", "2i", 0.3891, 0.7709, 0.5965], ["O", "2i", -0.0014, 0.7324, 0.0036], ["O", "2i", 0.039, 0.2706, 0.4787], ["O", "2i", 0.0457, 0.0177, 0.8082], ["O", "2i", 0.042, 0.5064, 0.2988], ["O", "2i", 0.1114, 0.0922, 0.6163], ["O", "2i", 0.1222, 0.563, 0.0972], ["O", "2i", 0.1583, 0.3195, 0.8192], ["O", "2i", 0.1616, 0.7984, 0.2947], ["O", "2i", 0.2032, 0.1817, 0.1408], ["O", "2i", 0.2127, 0.847, 0.8905], ["O", "2i", 0.2185, 0.6757, 0.6302], ["O", "2i", 0.2466, 0.5938, 0.9265], ["O", "2i", 0.2456, 0.1158, 0.4192], ["O", "2i", 0.2719, 0.3893, 0.3827], ["O", "2i", 0.3096, 0.8559, 0.106], ["O", "2i", 0.326, 0.373, 0.6132], ["O", "2i", 0.3556, 0.1416, 0.7807], ["O", "2i", 0.355, 0.8777, 0.5167], ["O", "2i", 0.3575, 0.6312, 0.2744], ["O", "2i", 0.3615, 0.3902, 0.037], ["O", "2i", 0.4668, 0.1569, 0.0473], ["O", "2i", 0.4748, 0.6459, 0.5189], ["O", "2i", 0.4922, 0.1077, 0.2875], ["O", "2i", 0.4984, 0.3867, 0.2436]], "relaxed_in": "r²SCAN", "starting_structure": "a measured one from the Crystallography Open Database"}, "values": {"electron_mass_mₑ": "over 50", "electron_masses_by_direction_mₑ": {"at 28° from [10−1]": "over 50", "at 18° from b": "over 50", "at 14° from [101]": "over 50"}, "electron_density_of_states_mass_mₑ": 15, "effective_density_of_conduction_states_at_300_K_per_cm3": 1.5e+21, "conduction_bottom_at": "zone-boundary point k = (0.5, −0.5, 0.5)", "distance_to_the_next_conduction_band_of_its_spin_eV": 0.09, "hole_mass_mₑ": "over 50", "hole_masses_by_direction_mₑ": {"at 23° from [101]": "over 50", "at 5° from [10−1]": "over 50", "at 3° from the normal to the ac plane": "over 50"}, "hole_density_of_states_mass_mₑ": 14, "effective_density_of_valence_states_at_300_K_per_cm3": 1.4e+21, "valence_top_at": "zone-boundary point k = (0.5, −0.5, 0.5)", "distance_to_the_next_valence_band_of_its_spin_eV": 0.11}, "ground_state": {"method": "r²SCAN", "program": "dft", "energy_above_hull_meV_per_atom": 15, "magnetic_order": "antiferromagnetic"}, "notes_on_the_results": {"notes": ["Electrons, whose edge lies at the zone-boundary point k = (0.5, −0.5, 0.5): 740 mₑ at 28° from [10−1], 1700 at 18° from b and 2900 at 14° from [101], with a harmonic mean of 1300. Their density-of-states mass, with all bands and valleys, is 15.3 mₑ. At the edge's own wavevector, the next band of its spin lies 0.10 eV higher. Among the states within 0.1 eV of the edge, that vertical distance falls to about 0.09 eV.", "Holes, whose edge lies at the zone-boundary point k = (0.5, −0.5, 0.5): 220 mₑ at 23° from [101], 670 at 5° from [10−1] and 3900 at 3° from the normal to the ac plane, with a harmonic mean of 480. Their density-of-states mass, with all bands and valleys, is 14.5 mₑ. At the edge's own wavevector, the next band of its spin lies 0.12 eV lower. Among the states within 0.1 eV of the edge, that vertical distance falls to about 0.11 eV.", "HSE06 puts the conduction bottom at zone-boundary point k = (0.5, 0, −0.5), so the electrons' masses may differ from these.", "HSE06 puts the valence top at zone-boundary point k = (0.5, 0, −0.5), so the holes' masses may differ from these.", "The gap of these bands, 1.57 eV, is well under HSE06's, 3.98, but HSE06 can overstate the gaps of such compounds, so either may be the nearer.", "The remaining notes are on the crystal's structure and ground state.", "Without a U, the gap in r²SCAN of a compound with moments on an open d shell can be several times too narrow."], "on_the_method": {"known_error": "We have no test on magnets or on bands as narrow as its electrons' and holes', whose masses depend strongly on the functional, and whose real carriers often hop as small polarons."}}, "run_times": {"this_property": ["r²SCAN single point with band energies, 7 runs (80 atoms, 48 k-points, spin-polarised): from 5.6 min (bands at 31 k-points) to 28 min (bands at 160 k-points) on 16 vCPUs (Intel Xeon), summing to 2.2 h.", "BoltzTraP2, band interpolation and Boltzmann transport (80 atoms, 12 bands, 31 irreducible k-points): 2 s on 4 vCPUs (AMD EPYC).", "Together these used 35 vCPU-hours."]}}